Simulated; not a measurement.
{"material": "amorphous Sc₀.₇Al₀.₃O₁.₅ on InSb", "family": "amorphous insulators on silicon, germanium and other cubic channels", "design": {"channel": "InSb", "host": "Sc", "guest": "Al", "share": 0.3, "nitrogen": 0}, "what": "band alignment of amorphous Sc₀.₇Al₀.₃O₁.₅ and InSb(001), as the mean of 10 stacks", "method": "A stack is periodic, with two abrupt interfaces on InSb(001), and has no native oxide, interlayer or hydrogen. No fixed charge is added. Both of the channel's faces end in In. The insulator has just enough extra anions to take the electrons of the faces' cut bonds. The insulator was melted and quenched between the faces by the learned potential PET-MAD, with every mass set to 25 u, under restraints that keep the channel whole, its back bonds free of anions, the anions apart and the film unpolarised. Then r²SCAN relaxed it for up to about eight steps at one k-point, with the channel's inner planes held, and lined up the two sides by the potentials at their atoms. The insulator's edges are medians over 6 cells of the glass alone, which PET-MAD quenched and r²SCAN relaxed. They are from PBE0 with 1/ε∞ of exact exchange, in one snapshot of PET-MAD's zero-point and 300 K vibrations. The channel's edges are HSE06's at r²SCAN's lattice, with the valence edge raised as spin–orbit coupling raises r²SCAN's. The code is our DFT code, but for the channel's lattice and spin–orbit shift and the glass's ε∞, which are VASP's. VASP is version 6.6.1, in our patched build r9 for the channel, and our patched build r10 for the permittivity. Stacks and cells of the glass are tested by their structures, with limits of our own, and those that fail are left out of the means. A stack fails if no chain of bonds leads through its insulator, if it holds a molecule of N₂, or if it partly crystallised. A cell of the glass fails for either of the last two reasons, and also counts as partly crystallised if neighbouring cations' bond-order vectors q₆ overlap by over 0.5 on average. One with a bond between two anions is also run in r²SCAN on 2×2×2 k-points, and fails unless it has a gap of at least 0.5 eV there. Any that fail several tests are counted under only one. The method's own check against measurements was made without these tests. PET-MAD gives forces in two ways, as the gradient of its energy and by a quicker direct prediction, which needn't agree with it. The glass alone was quenched with the gradient. The stacks, and the glasses in the method's own check against measurements, were quenched with the direct forces. On average, the middles of the stacks' films are 91% as dense as the glass. The optical permittivity is from r²SCAN in VASP.", "check_against_measurements": {"summary": "This method failed its check, against internal photoemission from one group on 12 channels and photoemission from seven groups on silicon. Between channels, a change in the insulator's conduction edge over the channel's valence edge was 0.68 eV off (root mean square), where 0.5 was allowed and predicting no change gives 0.70. A change of insulator was 0.69 eV off for electrons, against 0.64, and 0.87 for holes, against 0.92. Without silica, both were about twice as far off as predicting no change. Against internal photoemission, the conduction edges of insulators other than silica lay 0.5 eV too low on silicon, on average, and 0.5 eV too high on germanium. Barriers for holes were 0.7 eV too high on average, and Al₂O₃'s and HfO₂'s on silicon 0.9 to 2.3 eV too high. Nine of the alloy channels weren't compared, SiGe among them. The channel's gap, which the barrier for electrons subtracts, is unchecked, as are the density, the permittivity and the bonds.", "properties": {}}, "caveats": ["The potential feels no long-range field, and it sets where the ions near the interface end up, and so the interface's dipole. Melting eight pairs again in r²SCAN moved their mean barriers by up to 0.7 eV, and the standard errors leave that out.", "A stack has a gap if r²SCAN gives it over 0.3 eV at its one k-point. The others are averaged in, and the mean is unsound if they are the majority.", "By our own rule, a cell is partly crystallised if its cations' strongest Bragg peak is over half a perfect crystal's. Glassy ones have 0.15 to 0.4 of it, and some lie between.", "The hybrid's gaps of these glasses can miss those of real films by about 2 eV either way. Silica's is 9.9 eV against a measured 8.9 (Afanas'ev and Stesmans, 2000)."], "caution": "Some of these results are doubtful; see the notes after them.", "percent_of_stacks_with_a_gap": 100.0, "channel_gap_ev": 0.017, "values": {"electron_barrier_ev": 3.429, "hole_barrier_ev": 2.807, "insulator_gap_ev": 6.253, "density_g_cm3": 3.483, "optical_permittivity": 3.746}, "standard_errors_of_sampling": {"electron_barrier_ev": 0.13, "hole_barrier_ev": 0.062, "insulator_gap_ev": 0.133, "density_g_cm3": 0.03, "optical_permittivity": 0.035}, "standard_deviation_between_stacks_ev": 0.18, "with_the_glass_edges_from": {"r2scan": {"electron_barrier_ev": 2.613, "hole_barrier_ev": 1.785}, "hse06": {"electron_barrier_ev": 3.09, "hole_barrier_ev": 2.503}, "dielectric_dependent_pbe0_at_rest": {"electron_barrier_ev": 3.514, "hole_barrier_ev": 2.999}}, "tests_of_the_structures": {"stacks": {"calculated": 10, "passed": 10}, "cells_of_the_glass": {"calculated": 6, "passed": 6}}, "definitions": "The barrier for holes is the channel's valence edge less the insulator's, and that for electrons is the insulator's conduction edge less the channel's. By our own rule, the glass's valence edge passes over one filled level for every 20 anions, which in oxides usually puts it 0.2 to 0.7 eV under the highest, and with nitrogen can put it further. Its conduction edge passes over up to as many empty levels that are spread over fewer than ten atoms.", "notes_on_the_results": {"caveats": ["The channel has next to no gap in this calculation, and any that the real one has would lower the barrier for electrons."]}, "run_times": ["r²SCAN and HSE06 on the channel's crystal in our DFT code (8 atoms): 59 s on 16 vCPUs (AMD EPYC).", "melt and quench of the insulator on the channel with PET-MAD, 10 runs (300 atoms): 729 to 1,687 s each on 16 vCPUs (AMD EPYC, Intel Xeon).", "r²SCAN relaxation of the stack in our DFT code, 10 runs (300 atoms): 378 to 933 s each on 16 vCPUs (AMD EPYC, Intel Xeon).", "melt, quench and vibrations of the glass with PET-MAD, on its energy's gradient, 6 runs (110 atoms): 1,768 to 1,846 s each on 4 vCPUs (Intel Xeon).", "r²SCAN relaxation of the glass in our DFT code, 6 runs (110 atoms): 106 to 324 s each on 16 vCPUs (AMD EPYC, Intel Xeon).", "levels of the glass in our DFT code, once with HSE06 and twice with dielectric-dependent PBE0, 6 runs (110 atoms): 231 to 377 s each on 16 vCPUs (AMD EPYC, Intel Xeon)."]}